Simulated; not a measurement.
{"formula": "Cs4CuAgAs2", "space_group": "C2/m", "property": "orbital make-up of the electronic states", "method": {"name": "r²SCAN+rVV10, with Löwdin's projections of the states", "program": "our DFT code", "known_error": "In our tests on 61 crystals, our DFT code and VASP agreed within 0.05 eV on a centre and 1 point on a share nine times in ten, but another choice of orbitals often changes a share by 10 to 60% of itself, and typically moves a centre by 0.1 eV, or by 0.3 for an early metal's d and 0.7 for a metal's p."}, "notes": ["Our DFT code projects the states on free atoms' orbitals, made orthogonal by Löwdin's method, and our own script averages over energy, so counts and shares are approximate.", "A shell's centre is the mean energy of the middle 80% of its filled states, over all its element's atoms, and its marks are the means around their 10% and 90% points. Its count includes its share of the bonds, so a formally empty shell has one too.", "Energies are from the valence-band top, and states are counted down to −12 eV, or −17 for Cs 5p, As 4s and As 4p. A shell may have gaps between its marks, so its centre is a mean and needn't be a level. Weight in a distant band can pull a mark far out, and the centre too.", "The shares of the highest filled and the lowest empty state are means over any states that are degenerate with them. Those within 0.3 eV can differ, since a flatter band nearby can outweigh that state.", "The empty d shell of Cs isn't projected on, so the other atoms' shares take in part of that weight.", "These states are calculated without spin–orbit coupling, which would split Cs 5p.", "The remaining notes are on the crystal's structure and ground state.", "The gap in r²SCAN+rVV10 is typically 20 to 30% too narrow, by our tests."], "caution": "Some of these results are doubtful; see the notes after them.", "values": {"filled_shells": {"Cs 5p": {"electrons_per_atom": 5.9, "centre_eV": -9.92, "lower_mark_eV": -10.7, "upper_mark_eV": -9.3}, "Cu 3d": {"electrons_per_atom": 9.8, "centre_eV": -1.98, "lower_mark_eV": -2.7, "upper_mark_eV": -1.2}, "Ag 4d": {"electrons_per_atom": 9.8, "centre_eV": -4.3, "lower_mark_eV": -4.6, "upper_mark_eV": -3.7}, "As 4s": {"electrons_per_atom": 1.8, "centre_eV": -9.73, "lower_mark_eV": -10.9, "upper_mark_eV": -7.1}, "As 4p": {"electrons_per_atom": 4.6, "centre_eV": -1.35, "lower_mark_eV": -3.5, "upper_mark_eV": -0.3}}, "shares_within_0.3_eV_of_the_valence_band_top_percent": {"As 4p": 68, "Cu 3d": 15, "Ag 4d": 3, "the rest": 15}, "shares_within_0.3_eV_of_the_conduction_band_bottom_percent": {"As 4p": 6, "As 4s": 1, "the rest": 93}, "shares_of_the_highest_filled_state_percent": {"As 4p": 71, "Cu 3d": 13, "Ag 4d": 3, "the rest": 13}, "shares_of_the_lowest_empty_state_percent": {"As 4p": 5, "As 4s": 2, "the rest": 93}}, "structure": {"cell": {"a": 7.855, "b": 11.091, "c": 6.358, "beta": 91.26}, "sites": [["Cs", "8j", 0.1497, 0.3306, 0.251], ["Cu", "2a", 0, 0, 0], ["Ag", "2c", 0, 0, 0.5], ["As", "4i", 0.2325, 0, 0.2322]], "relaxed_in": "r²SCAN+rVV10", "starting_structure": "a calculated one from the Open Quantum Materials Database"}, "ground_state": {"method": "r²SCAN+rVV10", "program": "our DFT code", "energy_above_hull_meV_per_atom": 2, "magnetic_order": "none"}, "notes_on_the_results": {"notes": ["The highest energy at which Cs 5p holds most of the states is −9.01 eV, and the next band begins 4.30 eV above that.", "The rest of the states lies in shells that aren't named, such as most elements' outer s, or in no orbital, as between the atoms. At the conduction-band bottom it is so large that the named shells are a poor description. Most metals' empty p shells aren't projected on, so their neighbours' counts and shares take in part of that weight."]}, "run_times": {"this_property": ["Our DFT code, r²SCAN+rVV10 single point with density of states (8 atoms, 4×4×4 k-mesh, 9×9×9 k-mesh for the density of states): 39 s on 16 vCPUs (Intel Xeon)."]}}